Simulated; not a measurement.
{"series": "The electrons' wind on dissolved Ni in conductors for wiring", "what_changes": "the conductor, and the jump where it has several", "about": "These values are gathered from the members' own records, and the series may have further members that aren't given here. A pair of members is compared in the methods that have both. The methods disagree on it if two put it in opposite orders, each by more than any stated margin, and it's otherwise too close to tell if one is within that margin. Signs are counted likewise. A percentage is null where the mean size is within the margin. Agreement between methods doesn't show that they're right.", "quantities": [{"quantity": "the wind's coefficient K, in µΩ·cm, for a current along the jump", "methods_and_checks": ["By our own script, with one relaxation time, on Hamiltonians from plane-wave PAW DFT, for a named jump into a vacancy in the bulk. K is the current's work over the whole jump, divided by the jump's length, the charge e and the current density. It's negative where the atom is pushed along the electrons' flow, towards the anode, and K over the metal's resistivity is the wind's part of this jump's effective charge Z*. The field's direct force isn't in it. An element's measured Z* combines all the jumps that carry it through the crystal, and a solute's also has the flow of vacancies around it. This method missed its lab check. Against 14 firmly measured effective charges times resistivities, nearly all in noble or simple metals, the main method had the wrong sign in 1 (sodium, whose cold cell distorted), and erred by a factor of 1.7 on average, with a wrong sign counted as tenfold. Against 14 less certain ones it had the wrong sign in 4, and the factor was 3.3. In transition metals its sign was wrong in 3 of 4. Most measurements include the direct force, and laboratories differ severalfold. We found none for Ru, Mo, Rh, Ir, W or a compound."], "members": [{"member": "Ni's jump of 2.53 Å along [0 0.5 0.5] in Cu", "r²SCAN": -162.0, "PBEsol": -157.0, "RPBE": -164.0, "LAK": -172.0}, {"member": "Ni's jump of 2.64 Å along [0.33 0.67 0.5] in Ru", "note": "With its copies this jump leads through the whole crystal. For a current along c, r²SCAN gives 13. For a current across c, r²SCAN gives 39. K's real sign may be the opposite, since this method often had the wrong sign against the few, uncertain measurements in transition metals. The search found moments, which the wind's runs have, but the path was relaxed without them.", "r²SCAN": 22.0, "PBEsol": 3.0, "RPBE": 6.0}, {"member": "Ni's jump of 2.69 Å along [0 0.5 0.5] in Rh", "note": "K's real sign may be the opposite, since this method often had the wrong sign against the few, uncertain measurements in transition metals. The search found moments, which the wind's runs have, but the path was relaxed without them.", "r²SCAN": -13.0, "PBEsol": -16.0, "RPBE": -13.0}, {"member": "Ni's jump of 2.70 Å along [1 1 0] in Ru", "note": "With its copies this jump leads only within layers. K's real sign may be the opposite, since this method often had the wrong sign against the few, uncertain measurements in transition metals.", "r²SCAN": -24.0, "PBEsol": -24.0, "RPBE": -23.0, "LAK": -24.0}, {"member": "Ni's jump of 2.73 Å along [0.5 0.5 0.5] in Mo", "note": "K's real sign may be the opposite, since this method often had the wrong sign against the few, uncertain measurements in transition metals.", "r²SCAN": -136.0, "PBEsol": -124.0, "RPBE": -130.0, "LAK": -157.0}, {"member": "Ni's jump of 2.86 Å along [0.5 0.5 0.5] in Ta", "note": "K's real sign may be the opposite, since this method often had the wrong sign against the few, uncertain measurements in transition metals.", "r²SCAN": 71.0, "PBEsol": 67.0, "RPBE": 68.0, "LAK": 48.0}, {"member": "Ni's jump of 2.74 Å along [0.5 0.5 0.5] in W", "note": "K's real sign may be the opposite, since this method often had the wrong sign against the few, uncertain measurements in transition metals. The search found moments, which the wind's runs have, but the path was relaxed without them.", "r²SCAN": -244.0, "PBEsol": -193.0, "RPBE": -225.0}, {"member": "Ni's jump of 2.83 Å along [0 0.5 0.5] in Al", "note": "The path bends 0.7 Å off the straight line.", "r²SCAN": -264.0, "PBEsol": -268.0, "RPBE": -269.0, "LAK": -269.0}, {"member": "Ni's jump of 2.58 Å along [0.5 0.5 0.5] in V"}, {"member": "Ni's jump of 2.77 Å along [0 0.5 0.5] in Pd"}, {"member": "Ni's jump of 2.79 Å along [0 0.5 0.5] in Pt"}, {"member": "Ni's jump of 2.90 Å along [0 0.5 0.5] in Ag", "note": "In r²SCAN the atom's d shell abruptly changes its filling, so K is rough. The straight line between two Hamiltonians is an assumption, and these runs can't say whether a real atom has such states. In r²SCAN an image's electronic state has less symmetry than its atoms. We kept to one of that state's equivalent copies, which share their K along the jump. The search found moments, which the wind's runs have, but the path was relaxed without them.", "r²SCAN": -91.0, "PBEsol": -175.0, "RPBE": -201.0}, {"member": "Ni's jump of 2.92 Å along [0 0.5 0.5] in Au", "note": "The band itself, on fewer k-points, had its top at 0.69 eV. In r²SCAN the atom's d shell abruptly changes its filling, so K is rough. The straight line between two Hamiltonians is an assumption, and these runs can't say whether a real atom has such states. In r²SCAN two of its states lie within 0.01 eV at the start or the middle, which is too close to rank surely. The other would give another K, since each state feels its own force, and a switch has a share too. In r²SCAN a start from free atoms ended in that other state. In r²SCAN an image's electronic state has less symmetry than its atoms. We kept to one of that state's equivalent copies, which share their K along the jump. The search found moments, which the wind's runs have, but the path was relaxed without them.", "r²SCAN": -48.0, "PBEsol": -100.0, "RPBE": -114.0}]}]}